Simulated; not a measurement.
{"material": "PtSeTe on Mo₀.₅W₀.₅Se₂", "family": "stacked monolayers of transition-metal dichalcogenides", "design": {"first": "Mo0.5W0.5Se2", "second": "PtSeTe"}, "what": "The band offsets of one monolayer on another. The barrier for an electron is the second sheet's conduction edge less the first's, and for a hole the first's valence edge less the second's. Where a sheet's two faces are of different elements, the one named last faces the other sheet. A polar sheet's free structure may be given either way up. No sheet's stability was tested. Structures are Cartesian, in Å.", "method": "Each free sheet is relaxed in r²SCAN+rVV10 within its structure type, after a rough relaxation in PBEsol. Its band edges against the vacuum are HSE06's, with r²SCAN's shift by spin–orbit coupling. A slightly strained common cell, relaxed in r²SCAN+rVV10, adds the dipole that joining makes. It stands for a twisted or incommensurate stack, on which the spacing and binding depend. The sheets' mixing of states and screening of each other are left out, as are excitons, and an alloy is one ordered cell. All is in VASP, without spin polarisation.", "check_against_measurements": {"summary": "Five measured barriers for electrons, all between dichalcogenides of Mo, W or Pt, were missed by 0.07 eV on average, and the difference between two that share a sheet by 0.13 eV, against 0.29 for predicting no change. Three are differences of excitons' energies that neglect their binding, so are probably too small (Baranowski 2017, Catanzaro 2023, Zhao 2024), one is converted from a valence offset (Li 2021, with Goryca 2019's gaps), and the only one from tunnelling spectra was missed by 0.26 eV (Zhang 2025). No polar sheet, no sheet of Zr, Hf or Pd, and no gap or binding energy was checked.", "properties": {"barrier for electrons": {"bar": "missed, with only five measured junctions and four independent changes, where it asks for six of each (their error in a change was 0.13 eV, against 0.29 for predicting none)", "least_change_taken_as_resolved": "0.3 eV"}}, "failed": {"barrier for holes": "an error in a change of 1.12 eV, against a bar of 0.35 and 1.07 for predicting no change, mostly through three doubtful measurements among nine"}}, "caution": "Some of these results are doubtful; see the notes after them.", "first": {"name": "Mo0.5W0.5Se2", "formula": "MoWSe4", "structure_type": "trigonal prisms, with the metals ordered in a 2×2 cell", "edges_against_the_facing_vacuum_eV": {"r2SCAN": {"valence": -5.431, "conduction": -3.841}, "HSE06": {"valence": -5.625, "conduction": -3.689}, "HSE06_with_spin_orbit_shift": {"valence": -5.459, "conduction": -3.7}}, "edges_in_this_cell's_zone": ["K", "K"], "gap_eV": 1.759, "least_direct_gap_eV": 1.759, "vacuum_rise_from_far_to_facing_side_eV": -0.0, "before_relaxing": {"symbols": ["Se", "Mo", "Se", "Se", "Mo", "Se", "Se", "W", "Se", "Se", "W", "Se"], "cell": [[6.7072, 0.0, 0.0], [-3.3536, 5.808606, 0.0], [0.0, 0.0, 17.349461]], "positions": [[-0.0, 1.936202, 7.0], [0.0, 0.0, 8.674731], [-0.0, 1.936202, 10.349461], [-1.6768, 4.840505, 7.0], [-1.6768, 2.904303, 8.674731], [-1.6768, 4.840505, 10.349461], [3.3536, 1.936202, 7.0], [3.3536, 0.0, 8.674731], [3.3536, 1.936202, 10.349461], [1.6768, 4.840505, 7.0], [1.6768, 2.904303, 8.674731], [1.6768, 4.840505, 10.349461]]}, "relaxed": {"symbols": ["Se", "Mo", "Se", "Se", "Mo", "Se", "Se", "W", "Se", "Se", "W", "Se"], "cell": [[6.614551, 0.000337, 0.0], [-3.306984, 5.727864, 0.0], [0.0, 0.0, 17.327171]], "positions": [[0.001063, 1.909902, 7.0], [0.004813, 0.002779, 8.663585], [0.001063, 1.909902, 10.327171], [-1.652429, 4.773834, 7.0], [-1.648679, 2.866711, 8.663585], [-1.652429, 4.773834, 10.327171], [3.306635, 1.909087, 7.002465], [-0.004978, 5.72499, 8.663585], [3.306635, 1.909087, 10.324706], [1.653143, 4.773019, 7.002465], [1.648514, 2.861058, 8.663585], [1.653143, 4.773019, 10.324706]]}}, "second": {"name": "PtSeTe", "formula": "PtTeSe", "structure_type": "octahedra, like CdI₂", "edges_against_the_facing_vacuum_eV": {"r2SCAN": {"valence": -4.976, "conduction": -3.849}, "HSE06": {"valence": -5.115, "conduction": -3.682}, "HSE06_with_spin_orbit_shift": {"valence": -4.844, "conduction": -3.713}}, "edges_in_this_cell's_zone": ["Γ", "0.82 Å⁻¹ from Γ"], "gap_eV": 1.131, "least_direct_gap_eV": 1.656, "vacuum_rise_from_far_to_facing_side_eV": -0.883, "before_relaxing": {"symbols": ["Se", "Pt", "Te"], "cell": [[3.6608, 0.0, 0.0], [-1.8304, 3.170346, 0.0], [0.0, 0.0, 17.188142]], "positions": [[-0.0, 2.113564, 7.0], [0.0, 0.0, 8.444454], [1.8304, 1.056782, 10.188142]]}, "relaxed": {"symbols": ["Se", "Pt", "Te"], "cell": [[3.832608, 0.0, 0.0], [-1.916304, 3.319136, 0.0], [0.0, 0.0, 16.727501]], "positions": [[-0.0, 2.212757, 7.0], [-0.0, 0.0, 8.309944], [1.916304, 1.106379, 9.727501]]}}, "alignment": "type I, with both carriers lowest in PtSeTe", "barriers_from_first_into_second_eV": {"electron": -0.089, "hole": -0.539}, "stack": {"principal_strains": [[0.0226, 0.0225], [-0.0211, -0.0211]], "spacing_A": 3.663, "rigid_binding_meV_per_A2": 15.86, "rise_of_second_sheet_by_the_dipole_eV": -0.076, "before_relaxing": {"symbols": ["Se", "Mo", "Se", "Se", "Mo", "Se", "Se", "W", "Se", "Se", "W", "Se", "Se", "Mo", "Se", "Se", "Mo", "Se", "Se", "W", "Se", "Se", "W", "Se", "Se", "Mo", "Se", "Se", "Mo", "Se", "Se", "W", "Se", "Se", "W", "Se", "Se", "Mo", "Se", "Se", "Mo", "Se", "Se", "W", "Se", "Se", "W", "Se", "Se", "Pt", "Te", "Se", "Pt", "Te", "Se", "Pt", "Te", "Se", "Pt", "Te", "Se", "Pt", "Te", "Se", "Pt", "Te", "Se", "Pt", "Te", "Se", "Pt", "Te", "Se", "Pt", "Te", "Se", "Pt", "Te", "Se", "Pt", "Te", "Se", "Pt", "Te", "Se", "Pt", "Te"], "cell": [[13.526525, 0.0, 0.0], [6.763263, 11.714973, 0.0], [0.0, 0.0, 23.483672]], "positions": [[5.072447, 4.880098, 7.0], [3.381632, 5.851804, 8.663585], [5.072447, 4.880098, 10.327171], [8.454078, 4.880098, 7.0], [6.763263, 5.851804, 8.663585], [8.454078, 4.880098, 10.327171], [3.381632, 1.953366, 7.002465], [8.454078, 2.934965, 8.663585], [3.381632, 1.953366, 10.324706], [6.763263, 1.953366, 7.002465], [5.072447, 2.934965, 8.663585], [6.763263, 1.953366, 10.324706], [11.83571, 4.880098, 7.0], [10.144894, 5.851804, 8.663585], [11.83571, 4.880098, 10.327171], [15.217341, 4.880098, 7.0], [13.526525, 5.851804, 8.663585], [15.217341, 4.880098, 10.327171], [10.144894, 1.953366, 7.002465], [15.217341, 2.934965, 8.663585], [10.144894, 1.953366, 10.324706], [13.526525, 1.953366, 7.002465], [11.835709, 2.934965, 8.663585], [13.526525, 1.953366, 10.324706], [8.454078, 10.737585, 7.0], [6.763263, 11.709291, 8.663585], [8.454078, 10.737585, 10.327171], [11.83571, 10.737585, 7.0], [10.144894, 11.709291, 8.663585], [11.83571, 10.737585, 10.327171], [6.763263, 7.810853, 7.002465], [11.835709, 8.792452, 8.663585], [6.763263, 7.810853, 10.324706], [10.144894, 7.810853, 7.002465], [8.454078, 8.792452, 8.663585], [10.144894, 7.810853, 10.324706], [15.217341, 10.737585, 7.0], [13.526525, 11.709291, 8.663585], [15.217341, 10.737585, 10.327171], [18.598972, 10.737585, 7.0], [16.908157, 11.709291, 8.663585], [18.598972, 10.737585, 10.327171], [13.526525, 7.810853, 7.002465], [18.598972, 8.792452, 8.663585], [13.526525, 7.810853, 10.324706], [16.908157, 7.810853, 7.002465], [15.217341, 8.792452, 8.663585], [16.908157, 7.810853, 10.324706], [17.478282, 7.078831, 16.483672], [17.998533, 9.181518, 15.173728], [15.917529, 8.58075, 13.756171], [13.836525, 7.979983, 16.483672], [14.356776, 10.08267, 15.173728], [12.275772, 9.481902, 13.756171], [14.877027, 4.375375, 16.483672], [15.397278, 6.478063, 15.173728], [13.316274, 5.877294, 13.756171], [10.194769, 8.881134, 16.483672], [10.715019, 10.983822, 15.173728], [8.634015, 10.383053, 13.756171], [11.23527, 5.276527, 16.483672], [11.755521, 7.379214, 15.173728], [9.674517, 6.778446, 13.756171], [12.275772, 1.67192, 16.483672], [12.796023, 3.774607, 15.173728], [10.715019, 3.173839, 13.756171], [7.593514, 6.177679, 16.483672], [8.113765, 8.280366, 15.173728], [6.032761, 7.679598, 13.756171], [8.634016, 2.573072, 16.483672], [9.154267, 4.675759, 15.173728], [7.073263, 4.074991, 13.756171], [16.43778, 10.683438, 16.483672], [10.194768, 1.071152, 15.173728], [8.113764, 0.470384, 13.756171], [4.992259, 3.474224, 16.483672], [5.51251, 5.576911, 15.173728], [3.431506, 4.976143, 13.756171], [12.796023, 11.58459, 16.483672], [6.553012, 1.972304, 15.173728], [4.472008, 1.371535, 13.756171], [2.391004, 0.770768, 16.483672], [2.911255, 2.873455, 15.173728], [14.356776, 2.272687, 13.756171], [6.553012, 9.782286, 16.483672], [0.31, 0.17, 15.173728], [18.518784, 11.284205, 13.756171]]}, "relaxed": {"symbols": ["Se", "Mo", "Se", "Se", "Mo", "Se", "Se", "W", "Se", "Se", "W", "Se", "Se", "Mo", "Se", "Se", "Mo", "Se", "Se", "W", "Se", "Se", "W", "Se", "Se", "Mo", "Se", "Se", "Mo", "Se", "Se", "W", "Se", "Se", "W", "Se", "Se", "Mo", "Se", "Se", "Mo", "Se", "Se", "W", "Se", "Se", "W", "Se", "Se", "Pt", "Te", "Se", "Pt", "Te", "Se", "Pt", "Te", "Se", "Pt", "Te", "Se", "Pt", "Te", "Se", "Pt", "Te", "Se", "Pt", "Te", "Se", "Pt", "Te", "Se", "Pt", "Te", "Se", "Pt", "Te", "Se", "Pt", "Te", "Se", "Pt", "Te", "Se", "Pt", "Te"], "cell": [[13.526525, 0.0, 0.0], [6.763263, 11.714973, 0.0], [0.0, 0.0, 23.761727]], "positions": [[5.073543, 4.877041, 7.006704], [3.382184, 5.848374, 8.64561], [5.076117, 4.878558, 10.287422], [8.454321, 4.876972, 7.00671], [6.765819, 5.849534, 8.643926], [8.457773, 4.879445, 10.287392], [3.381847, 1.957525, 7.007333], [8.453271, 2.935451, 8.647562], [3.374668, 1.959681, 10.28022], [6.763283, 1.956297, 7.011143], [5.07259, 2.936576, 8.646965], [6.76212, 1.956306, 10.286487], [11.836222, 4.878318, 7.006536], [10.146142, 5.851715, 8.645269], [11.834835, 4.877762, 10.287846], [15.216311, 4.878268, 7.006637], [13.525811, 5.850997, 8.646598], [15.213711, 4.876981, 10.28781], [10.143302, 1.955577, 7.008036], [15.214303, 2.936896, 8.643138], [10.14285, 1.949274, 10.282008], [13.525212, 1.957413, 7.006041], [11.832563, 2.936047, 8.643546], [13.519009, 1.952772, 10.273258], [8.455534, 10.736404, 7.0], [6.761213, 11.707968, 8.635424], [8.451996, 10.740491, 10.2688], [11.836287, 10.736403, 7.005213], [10.144986, 11.71147, 8.640436], [11.832713, 10.74047, 10.283813], [6.764648, 7.811452, 7.004262], [11.837679, 8.796049, 8.644181], [6.772005, 7.814945, 10.270835], [10.147108, 7.81337, 7.007505], [8.456625, 8.795161, 8.637339], [10.148103, 7.820728, 10.277462], [15.21698, 10.734447, 7.005995], [13.526909, 11.70841, 8.646676], [15.219316, 10.730049, 10.285682], [18.597038, 10.734416, 7.000714], [16.906731, 11.705703, 8.641837], [18.599359, 10.728433, 10.271088], [13.527046, 7.812799, 7.009174], [18.600656, 8.789875, 8.638287], [13.527716, 7.813991, 10.286069], [16.907634, 7.811661, 7.007876], [15.218599, 8.79123, 8.645266], [16.913619, 7.809005, 10.279137], [17.477834, 7.078688, 16.759514], [17.99578, 9.182733, 15.413388], [15.912921, 8.584897, 13.942253], [13.836275, 7.979731, 16.75784], [14.356546, 10.083879, 15.410413], [12.27609, 9.47911, 13.94158], [14.878382, 4.375873, 16.758551], [15.397068, 6.477239, 15.408584], [13.317256, 5.876739, 13.938634], [10.195058, 8.879083, 16.75939], [10.716601, 10.982542, 15.413867], [8.636481, 10.378262, 13.953154], [11.235447, 5.275338, 16.759245], [11.754941, 7.377988, 15.408387], [9.670917, 6.771293, 13.943943], [12.275476, 1.673021, 16.759928], [12.796664, 3.775844, 15.410613], [10.71561, 3.177042, 13.942027], [7.592807, 6.175502, 16.760855], [8.112799, 8.277948, 15.413735], [6.026121, 7.678406, 13.949279], [8.632586, 2.57324, 16.761727], [9.15363, 4.674816, 15.412913], [7.071306, 4.072708, 13.939711], [16.435736, 10.685272, 16.760094], [10.193094, 1.074401, 15.413853], [8.112955, 0.474502, 13.940618], [4.993565, 3.474686, 16.760951], [5.51165, 5.576171, 15.411445], [3.432707, 4.976059, 13.939884], [12.796656, 11.585302, 16.760671], [6.553131, 1.971371, 15.412211], [4.477136, 1.369381, 13.943263], [2.39288, 0.771696, 16.760127], [2.913385, 2.873873, 15.412217], [14.364604, 2.275808, 13.946828], [6.552197, 9.78227, 16.759592], [0.31122, 0.171346, 15.413076], [18.516638, 11.290988, 13.951885]]}}, "notes_on_the_results": {"warnings": ["One barrier is too near zero for this method to settle the type of alignment."]}, "run_times": ["r²SCAN+rVV10 relaxation of a free sheet in VASP, on 5×5 k-points (12 atoms): 2,702 s on 16 vCPUs (Intel Xeon).", "r²SCAN and HSE06 bands of a free sheet in VASP, on 6×6 k-points (12 atoms): 463 s on 60 vCPUs (Intel Xeon).", "r²SCAN bands of a free sheet with spin–orbit coupling in VASP, on 6×6 k-points (12 atoms): 241 s on 60 vCPUs (Intel Xeon).", "r²SCAN+rVV10 relaxation of a free sheet in VASP, on 8×8 k-points (3 atoms): 278 s on 16 vCPUs (AMD EPYC).", "r²SCAN and HSE06 bands of a free sheet in VASP, on 12×12 k-points (3 atoms): 87 s on 16 vCPUs (Intel Xeon).", "r²SCAN bands of a free sheet with spin–orbit coupling in VASP, on 24×24 k-points (3 atoms): 518 s on 16 vCPUs (AMD EPYC).", "r²SCAN+rVV10 search for the stack's spacing in VASP, on 2×2 k-points (87 atoms): 2,012 s on 60 vCPUs (AMD EPYC).", "r²SCAN+rVV10 relaxation of the stack in VASP, on 2×2 k-points (87 atoms): 2,219 s on 60 vCPUs (AMD EPYC).", "r²SCAN+rVV10 energy and dipole of the stack in VASP, on 2×2 k-points (87 atoms): 1,529 s on 60 vCPUs (Intel Xeon).", "r²SCAN+rVV10 energy and dipole of the stack's lower sheet in VASP, on 2×2 k-points (48 atoms): 529 s on 60 vCPUs (Intel Xeon).", "r²SCAN+rVV10 energy and dipole of the stack's upper sheet in VASP, on 2×2 k-points (39 atoms): 393 s on 60 vCPUs (AMD EPYC)."]}